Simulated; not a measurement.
{"formula": "Ag3Zn5", "space_group": "Cmmm", "property": "surface energy and work function", "of": {"face": "(1 1 0)", "termination": "half a plane of AgZn, with Ag at 1.22 Å beneath it as cut"}, "method": {"name": "r²SCAN on a slab", "program": "dft", "known_error": "In our r²SCAN tests, work functions were 0.2 eV too low on average and up to 0.7 (37 faces of 16 crystals), and five elements' mean surface energies within 21% of measurement; compounds' are untested."}, "notes": ["The surface stress is rough: in our test on one face of a metal, it went from 0.8 to 1.9 N/m with the mesh and the thickness.", "The cut leaves half of one plane on each side, and a face that ends in a whole plane can have very different values.", "The slab is bare and stoichiometric. A learned potential (PET-OMat) chose its cut and starting positions, from which r²SCAN relaxed it, with its middle held. A reconstruction may have been missed, and no other thickness was tried."], "caution": "Some of these results are doubtful; see the notes after them.", "values": {"surface_energy_J_per_m2": 0.97, "work_function_eV": 4.52, "tensile_surface_stress_averaged_over_directions_N_per_m": 1.6, "outer_atoms_move_out_from_slab_middle_A": {"Ag": -0.32, "Zn": -0.38}}, "structure": {"cell": {"a": 6.235, "b": 8.833, "c": 4.404}, "sites": [["Ag", "2a", 0, 0, 0], ["Ag", "4j", 0, 0.2391, 0.5], ["Zn", "2b", 0.5, 0, 0], ["Zn", "4e", 0.25, 0.25, 0], ["Zn", "4h", 0.2697, 0, 0.5]], "relaxed_in": "r²SCAN", "starting_structure": "a calculated one from the Alexandria database", "slab": {"atoms": 48, "thickness_A": 15.3, "surface_cell": {"a": 5.41, "b": 8.81, "gamma": 90.0}}}, "ground_state": {"method": "r²SCAN", "program": "dft", "energy_above_hull_meV_per_atom": 32, "magnetic_order": "none"}, "notes_on_the_results": {"notes": ["Relaxed in a learned potential, the crystal itself gains a little by distorting, which may have lowered this surface energy by up to 0.06 J/m².", "The cut breaks 33.6 Ag–Zn (2.70 to 3.12 Å), 16.8 Zn–Zn (2.70 to 3.12 Å) and 12.6 Ag–Ag (3.05 to 3.12 Å) bonds per nm², for the two new faces together.", "Another cut of this face gives 0.92 J/m², as the mean of its two sides.", "Another cut of this face, which the learned potential puts about as low or lower, wasn't calculated to the end or failed a check."]}, "run_times": {"this_property": ["The learned potential PET-OMat, first guess at the structure, which DFT may not use (8 atoms): 7 s on 4 vCPUs (AMD EPYC).", "The learned potential PET-OMat, screening and relaxations of candidate slabs, 3 runs (at most 112 atoms): from 41 s (1 face) to 6.0 min (12 faces) on 16 vCPUs, summing to 7.7 min.", "r²SCAN relaxation in a fixed cell, 5 runs (cell with vacuum): from 19 s (24 atoms, 54 k-points, 5 steps) to 3.5 min (48 atoms, 35 k-points, 7 steps) on 16 vCPUs, summing to 7.6 min.", "r²SCAN single point, 9 runs: from 17 s (8 atoms, 1,755 k-points) to 2.4 min (48 atoms, 70 k-points, cell with vacuum) on 16 vCPUs (Intel Xeon), summing to 8.1 min.", "Together these used 6.2 vCPU-hours.", "These runs were for 5 cuts of its faces together."]}}